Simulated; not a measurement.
{"formula": "ErPO4", "space_group": "I4_1/amd", "property": "point defect", "of": {"defect": "interstitial O"}, "method": {"name": "HSE06 supercell at one k-point, with the atoms held where r²SCAN left them after a search in PBEsol, and corrected for its size", "program": "VASP 6.6.1, with our DFT code for the band gap and the permittivities, and pydefect 0.10.1 for the correction"}, "notes": ["Charges from +2 to −2 were calculated, in a supercell of 72 atoms whose images lie 9.7 Å apart. There, at one mean-value k-point, away from Γ, VASP relaxed 16 defect structures with PBEsol, and then, with r²SCAN, the best at each charge that the defect held. A relaxation stops, often at its first step in the second functional, once it is predicted to gain under 4 meV more in the first or 8 meV in the second, and that gain is counted. One that runs out of steps may have up to 50 meV left. The size correction (after Kumagai and Oba) uses a static permittivity of 8.0 to 9.2 by axis.", "Each charge's spin was chosen at a k-point that splits degenerate levels, and in PBEsol unless another came close there, so a higher one may be the true one. Only its likeliest places were calculated, so a lower one may have been missed. Only the nearest neighbours are listed, so longer bonds may be left out.", "The remaining notes are on the crystal's structure and ground state.", "Er is calculated as trivalent, with its 4f electrons held in the core, so their moment and levels are left out. Its PAW file is pslibrary's, regenerated with an added f projector that was set by agreement with VASP.", "The gap in r²SCAN is usually too narrow, but the 4f levels that are left out, above all Pr's and Tb's, can really lie inside a wide gap, and make the real one narrower still."], "caution": "Some of these results are doubtful; see the notes after them.", "values": {"host_band_gap_eV": 8.09, "stable_charges": [1, 0, -1, -2], "transition_levels": [{"charges": "+1/0", "above_valence_band_eV": 0.96, "below_conduction_band_eV": 7.13}, {"charges": "0/-1", "above_valence_band_eV": 3.92, "below_conduction_band_eV": 4.16}, {"charges": "-1/-2", "above_valence_band_eV": 4.43, "below_conduction_band_eV": 3.65}]}, "structure": {"origin_choice": 2, "cell": {"a": 6.835, "c": 5.971}, "sites": [["Er", "4a", 0, 0.75, 0.125], ["P", "4b", 0, 0.25, 0.375], ["O", "16h", 0, 0.0741, 0.2138]], "relaxed_in": "r²SCAN", "starting_structure": "a measured one from the Crystallography Open Database"}, "ground_state": {"method": "r²SCAN", "program": "our DFT code", "energy_above_hull_meV_per_atom": 0, "magnetic_order_without_4f_moments": "none"}, "notes_on_the_results": {"notes": ["VASP then ran HSE06 on five of the defect's structures and on the perfect cell, with the atoms held. Those are the states that were stable in r²SCAN or might become so, and the hybrid hasn't tested any other charge. The valence-band top is the perfect cell's highest level, moved by r²SCAN's step from its k-point to the true top, and the gap of 8.1 eV is HSE06's by our DFT code. The 4f electrons of Er are held in the core, so any band edge, level or trapping that they would bring is left out.", "As the Fermi level rises through the gap, the defect's charge goes from +1 to 0, then −1, then −2. (+1/0) lies 0.96 eV above the valence-band top and 7.13 eV below the conduction-band bottom. (0/−1) lies 3.92 eV above the valence-band top and 4.16 eV below the conduction-band bottom. (−1/−2) lies 4.43 eV above the valence-band top and 3.65 eV below the conduction-band bottom.", "Counting from the valence-band top, the study from r²SCAN's energies, in the same gap, has (+1/0) at 1.07 eV; (0/−1) at 3.73 eV; (−1/−2) at 4.41 eV.", "At a charge of −2, it has 2 Er at 2.00 Å and 2 O at 2.43 Å, and 2 O atoms have moved 0.6 to 0.7 Å away from it. At a charge of −1, with one unpaired electron and 89% of the atoms' spin on two O, it has 1 P at 1.78 Å, 1 O at 1.95 Å and 2 Er at 2.27 to 2.34 Å, and one O atom has moved 1.1 Å away from it. At a charge of 0, it has 1 O at 1.51 Å. At a charge of +1, with one unpaired electron and 58% of the atoms' spin on one O, it has 1 O at 1.38 Å.", "At a charge of +1, HSE06 leaves a force of 1.3 eV/Å, net of any in the perfect cell, on an atom, so that state might gain up to some tenths of an eV by relaxing.", "HSE06 often makes so wide a gap too narrow, by a few tenths of an eV or, in the widest, by over 2 eV, so levels may lie further from one edge or both than is given, and one just inside the true gap may be missed.", "The remaining notes are on the crystal's structure and ground state.", "Learned potentials relaxed some other structures of this formula and put them higher, and DFT didn't calculate them, so one may still be lower."], "on_the_method": {"known_error": "This sort of defect wasn't checked systematically, but donors' levels deeper than 0.1 eV were 0.3 eV from measured ones on average, and anion vacancies' 0.5 eV."}}, "run_times": {"this_property": ["Our DFT code, r²SCAN single point (12 atoms, 4×4×4 k-mesh): 5 s on 4 vCPUs (Intel Xeon 6975P-C).", "Our DFT code, HSE06 single point with band energies (12 atoms, 32 k-points, bands at 1 k-point): 18 s on 16 vCPUs (AMD EPYC).", "Our DFT code, r²SCAN single point with band energies (12 atoms, 5×5×5 k-mesh, bands at 4 k-points): 6 s on 4 vCPUs (AMD EPYC).", "Our DFT code, r²SCAN DFPT Γ-point phonons, permittivity and Born charges with their ground state (12 atoms, 4×4×4 k-mesh): 47 s on 16 vCPUs (AMD EPYC).", "pydefect, finite-size charge corrections, 19 runs: 2 to 3 s each on 4 vCPUs (AMD EPYC), summing to 40 s.", "Its runs, timed or not, include those on the perfect crystal, and the semilocal search for the defect's structures."]}}